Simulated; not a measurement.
{"formula": "Ca2CdAs2", "space_group": "Cmc2_1", "property": "Pockels effect", "method": {"name": "r²SCAN perturbation theory for χ⁽²⁾, the Raman tensors and the Born charges, and r²SCAN+rVV10 finite displacements for the vibrations at Γ, in a clamped cell at 0 K and at low optical frequency", "program": "The DFT code, with our own scripts for combining those by Veithen, Gonze and Ghosez's formula", "known_error": "In our tests on three crystals whose gaps in r²SCAN are under 1.5 eV, CdSe's r was 0.9 times the measured one, GaAs's 1.4 times, and CuCl's had the wrong sign."}, "notes": ["r is in Voigt's notation, with x, y and z along a, b and c. Symmetry gives the entries that aren't listed, and all change sign in the inverted crystal.", "Each largest value is over all polarisations of the light and directions of the field. The field's sense, which isn't given, is the one that makes r positive, and its parts' signs follow that.", "A field E changes the refractive index n by −n³rE/2.", "The remaining notes are on the crystal's structure and ground state.", "The gap in r²SCAN+rVV10 is typically 20 to 30% too narrow, by our tests."], "structure": {"cell": {"a": 4.298, "b": 16.37, "c": 7.125}, "sites": [["Ca", "4a", 0, 0.0327, 0], ["Ca", "4a", 0, 0.2001, 0.3433], ["Cd", "4a", 0, 0.4015, 0.1643], ["As", "4a", 0, 0.1807, 0.7708], ["As", "4a", 0, 0.4356, 0.7879]], "relaxed_in": "r²SCAN+rVV10", "starting_structure": "a measured one from the Crystallography Open Database"}, "values": {"largest_r_pm_per_V": 2.97, "largest_n3r_pm_per_V": 79.4, "largest_n3r_over_the_permittivity_along_the_field_pm_per_V": 4.44, "of_the_largest_r": {"light_polarised": "along c", "field": "along c", "electrons_part_pm_per_V": 1.19, "ions_part_pm_per_V": 1.78, "clamped_permittivity_along_the_field": 17.9, "vibrations_that_give_most": [{"frequency_cm-1": 190, "part_pm_per_V": -0.8, "kinetic_energy": "53% on Ca and 44% on As"}, {"frequency_cm-1": 103, "part_pm_per_V": 0.76, "kinetic_energy": "71% on Ca and 20% on Cd"}, {"frequency_cm-1": 71, "part_pm_per_V": 0.73, "kinetic_energy": "63% on Cd and 31% on As"}]}, "r_pm_per_V": {"r33": 2.97, "r51": -0.83, "r23": 0.71, "r13": 0.55, "r42": 0.01}, "electrons_parts_pm_per_V": {"r33": 1.19, "r51": -0.54, "r23": 0.48, "r13": -0.52, "r42": 0.51}, "ions_parts_pm_per_V": {"r33": 1.78, "r51": -0.29, "r23": 0.23, "r13": 1.07, "r42": -0.5}, "refractive_indices_for_light_polarised": {"along a": 3.037, "along b": 3.082, "along c": 2.99}}, "ground_state": {"method": "r²SCAN+rVV10", "program": "dft", "energy_above_hull_meV_per_atom": 0, "magnetic_order": "none"}, "notes_on_the_results": {"notes": ["The electrons' response keeps r²SCAN's own gap, which is about 1.4 eV on its k-mesh, though a mesh can miss the band edges. The cell is clamped, as above its acoustic resonances, so the part that a piezoelectric strain adds is left out.", "The product n³r is largest for about the same light and field as r.", "The ratio of n³r to the clamped permittivity along the field is largest for about the same light and field as r."]}, "run_times": {"this_property": ["r²SCAN DFPT Raman tensors and χ⁽²⁾ with their ground state (10 atoms, 48 k-points, 384-point k-mesh for the density and further k-points of its own for the field's response): 13 min on 16 vCPUs (Intel Xeon).", "r²SCAN+rVV10 finite-difference Γ-point phonons with their ground state (10 atoms, 120 k-points): 90 s on 16 vCPUs (AMD EPYC).", "r²SCAN DFPT permittivity and Born charges with their ground state (10 atoms, 120 k-points, further k-points of its own for the field's response): 37 s on 16 vCPUs (AMD EPYC).", "Together these used 4.1 vCPU-hours."]}}